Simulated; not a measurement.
{"material": "amorphous SiO₂/largely crystalline HfO₂ with an oxide layer of 75% Yb and 25% In", "family": "dipole layers between amorphous silica and largely crystalline hafnia", "design": {"dopant": "Yb", "codopant": "In", "share": 25}, "added_cations_1e14_per_cm2": {"In": 1.81, "Yb": 5.44}, "method": "Learned potentials made this structure. NEP89 quenched the two films, and PET-MAD relaxed them, and then, with every mass set to 25 u, melted the middle of the stack at 5000 K, held it at 3200 K for 4.5 ps, cooled it to 1400 K in 9 ps and then to 100 K, and relaxed it. r²SCAN in VASP at 420 eV (PAW, Γ point, dipole correction) then relaxed it for up to 12 steps, towards 0.12 eV/Å. Atoms tagged 0 stayed where the potentials put them, and those tagged 2 moved as one body. A threshold shift is the vacuum step of a blank, which is the same stack with a layer of HfO₂, less this stack's. The learned potential is poor for open 4f shells, so it melted Lu in place of Yb, and only the DFT relaxation tells the two apart. There Yb is trivalent, with its 4f electrons held in the core, so their levels are left out of the gap. Our DFT code has no PAW file of Eu, Gd or Yb with 4f in the core, so VASP calculated these cells. The undoped ones are our DFT code's.", "check_against_measurements": "This method missed its check: for six elements, differences between mean shifts were 0.32 V off, where 0.25 was allowed and predicting no change gives 0.44. That supports a large change's direction, and not its size. The other quantities are unchecked. No measured shift was compared for In. No measured shift was compared for Yb.", "limits": "There is no silicon channel, gate metal or fixed charge, and the layer was put at the interface by hand. The potentials have no explicit long-range electrostatics. PET-MAD's energies favour large dipoles more than r²SCAN's do, so it probably exaggerates differences between layers. The slab's free faces can set its gap. The melt's height is fixed by an assumed volume for each oxide, which the added thickness mostly repeats.", "note": "This is one small glass. Its step scatters from glass to glass by 0.6 to 1.2 V, depending on the layer, so only the mean of many is a prediction. A state's shares are of its weight inside VASP's PAW spheres, and another division would give other shares.", "zero_of_the_shifts": "The blank only adds HfO₂ to HfO₂, which should shift nothing, yet its vacuum step lies 0.26 ± 0.05 V from that of the stack with no layer, for an unknown cause. So the zero of these shifts is unsure by about that much, and those from the blank were mostly more negative than the measured ones. This layer's mean shift is negative from the blank and positive from the stack with no layer, so the calculation doesn't show which way it moves a threshold.", "threshold_shift_of_all_cells_V": {"mean": -0.165, "standard_error": 0.072, "cells": 125, "mean_from_the_stack_with_no_layer": 0.103}, "r2SCAN": {"vacuum_step_hafnia_less_silica_eV": -1.464, "slab_gap_eV": 3.829, "highest_filled_state_shares": {"O": 0.85, "Si": 0.01, "Hf": 0.01, "Yb": 0.13, "In": 0.0}, "lowest_empty_state_shares": {"O": 0.41, "Si": 0.02, "Hf": 0.08, "Yb": 0.14, "In": 0.34}, "threshold_shift_V": 0.126, "largest_force_left_eV_per_angstrom": 0.318, "dopants": {"In": {"effective_coordination_number": 4.66, "oxygen_bond_angstrom": 2.117, "share_of_its_oxygens_on_Si": 0.3, "share_of_its_oxygens_on_Hf": 0.7}, "Yb": {"effective_coordination_number": 5.32, "oxygen_bond_angstrom": 2.197, "share_of_its_oxygens_on_Si": 0.5, "share_of_its_oxygens_on_Hf": 0.65}}, "Si_O_Si_bridges": 40, "oxygens_on_one_Si": 16, "O_O_bonds": 0}, "structure_from_the_learned_potentials": {"cell_angstrom": [10.5, 10.5, 29.0], "elements": "O Si O O O O Si O O O Si O O O Si O O Si O Si O Si O O O Si O Si Si O Si Si O O O O Si O O O O O Si O O O O O Si Si Si Si O O O O O O O O Si O O Si Si Si O O Si O Si O Hf O O O Hf Hf Hf O O O Hf Hf O O O Hf Hf O O Hf O O O O Hf O O Hf Hf Hf O O O O O O Hf O Hf O O O O O Hf O Hf Hf O Hf O Hf O O O O O O Hf O Hf O O O O O Hf Hf O O O O O Yb O O O Yb In O O In O Yb Yb O O Yb O O Yb O", "tags": "10101111011001011011101010001011110111000010000100101010010000010110110022222221112212211212111112211222112221112121212121212121221122121211121111111111111111111111", "positions_angstrom": [[9.155, 5.871, 16.827], [9.276, 6.598, 8.722], [9.054, 2.641, 10.083], [2.996, 5.014, 5.004], [6.813, 2.052, 11.29], [7.447, 7.98, 11.486], [0.454, 7.271, 13.395], [7.749, 9.706, 13.371], [1.563, 6.036, 6.736], [8.695, 6.156, 10.152], [0.854, 2.081, 12.58], [9.256, 2.443, 7.289], [2.486, 1.594, 8.729], [1.549, 8.452, 13.254], [8.118, 1.306, 7.178], [8.259, 0.025, 10.803], [2.813, 5.362, 11.141], [5.619, 5.34, 8.276], [2.536, 10.49, 11.047], [3.219, 0.553, 9.749], [8.442, 3.459, 15.633], [3.418, 9.474, 7.259], [10.255, 7.648, 14.811], [8.483, 7.932, 8.203], [2.932, 10.162, 15.009], [4.455, 5.193, 5.707], [5.246, 6.572, 5.345], [1.819, 4.564, 6.072], [7.668, 10.323, 14.89], [4.248, 5.209, 7.365], [5.402, 1.181, 11.502], [0.128, 3.151, 10.092], [7.862, 5.486, 12.602], [0.864, 1.984, 10.933], [0.328, 7.123, 8.668], [4.857, 6.717, 12.199], [7.365, 9.556, 11.808], [0.358, 4.479, 11.032], [0.644, 3.569, 8.576], [4.739, 2.2, 7.422], [10.146, 8.079, 6.294], [4.772, 8.794, 6.683], [8.456, 6.697, 11.654], [6.522, 4.073, 7.756], [7.016, 1.912, 6.144], [3.622, 9.763, 8.861], [6.17, 6.789, 7.803], [4.568, 1.402, 10.172], [5.922, 2.996, 6.665], [5.887, 7.631, 6.43], [7.901, 1.493, 10.129], [8.675, 8.676, 6.778], [2.018, 3.342, 12.798], [8.685, 10.321, 6.826], [6.667, 9.42, 15.854], [0.257, 4.085, 5.969], [2.465, 3.141, 6.593], [9.819, 7.327, 12.231], [2.119, 8.528, 7.112], [7.323, 1.287, 8.593], [10.026, 3.853, 7.422], [3.101, 0.407, 6.526], [5.366, 3.873, 5.405], [4.441, 5.442, 11.278], [0.922, 7.451, 7.174], [8.447, 4.449, 16.886], [4.87, 4.147, 12.157], [9.201, 5.213, 7.823], [1.595, 4.796, 12.047], [5.211, 5.367, 9.839], [3.167, 1.871, 7.274], [7.318, 8.254, 5.94], [9.858, 2.459, 22.466], [8.503, 9.463, 23.926], [3.252, 5.959, 23.936], [8.503, 5.958, 23.928], [9.871, 5.958, 22.459], [7.201, 4.206, 23.565], [9.87, 9.46, 22.457], [9.592, 6.017, 20.173], [1.572, 2.705, 16.615], [4.519, 7.917, 18.212], [1.956, 7.708, 23.566], [7.208, 7.709, 23.557], [2.095, 9.775, 19.81], [8.444, 0.723, 21.976], [6.053, 2.461, 23.994], [2.623, 4.389, 16.494], [8.239, 7.713, 19.74], [3.194, 4.201, 21.985], [9.811, 0.718, 18.524], [1.948, 0.711, 23.573], [7.215, 1.375, 14.698], [4.549, 9.435, 20.418], [4.008, 4.481, 17.97], [7.149, 2.474, 19.881], [6.0, 9.536, 17.829], [0.8, 2.459, 23.996], [5.723, 4.206, 22.181], [4.272, 3.216, 13.835], [0.256, 6.046, 18.327], [4.618, 5.959, 22.464], [0.475, 4.206, 22.183], [6.063, 5.964, 23.986], [1.208, 10.042, 17.014], [9.683, 2.552, 20.38], [3.207, 7.711, 21.982], [5.722, 0.713, 22.181], [4.606, 2.46, 22.473], [7.054, 5.868, 19.849], [3.587, 0.695, 19.888], [4.114, 5.956, 20.19], [6.064, 9.457, 23.987], [1.499, 7.471, 19.017], [5.733, 7.71, 22.17], [6.9, 4.254, 17.451], [7.201, 0.712, 23.565], [7.17, 9.635, 19.516], [4.618, 9.461, 22.465], [0.441, 9.446, 18.734], [3.244, 2.462, 23.954], [3.294, 7.916, 19.806], [8.445, 4.2, 21.977], [8.16, 4.121, 19.959], [0.811, 5.962, 23.99], [2.338, 2.06, 19.11], [3.252, 9.462, 23.938], [4.435, 2.51, 20.391], [0.474, 0.713, 22.182], [3.193, 0.723, 21.987], [3.212, 4.043, 19.807], [7.086, 7.679, 17.963], [1.95, 4.206, 23.572], [8.495, 2.461, 23.945], [9.107, 9.989, 15.53], [0.485, 7.71, 22.173], [6.825, 1.017, 17.534], [8.458, 7.711, 21.972], [8.274, 0.842, 19.832], [6.434, 2.464, 16.272], [9.582, 9.374, 20.364], [0.81, 9.456, 23.989], [1.378, 4.496, 19.139], [9.623, 7.94, 18.176], [1.292, 0.775, 13.387], [2.902, 0.901, 16.618], [1.396, 5.826, 16.724], [9.924, 2.608, 13.069], [5.823, 10.09, 11.646], [8.085, 3.368, 13.479], [5.993, 5.977, 13.715], [4.46, 2.318, 15.803], [1.129, 5.795, 13.219], [0.421, 2.52, 18.527], [6.116, 3.79, 14.385], [5.628, 6.042, 18.268], [0.698, 9.719, 14.965], [9.329, 3.913, 18.192], [3.5, 4.769, 14.788], [8.395, 7.747, 16.09], [4.514, 1.396, 12.845], [4.312, 0.196, 18.055], [3.048, 9.939, 12.934], [6.852, 6.532, 15.378]]}, "structure_after_r2SCAN": {"cell_angstrom": [10.5, 10.5, 29.0], "elements": "O Si O O O O Si O O O Si O O O Si O O Si O Si O Si O O O Si O Si Si O Si Si O O O O Si O O O O O Si O O O O O Si Si Si Si O O O O O O O O Si O O Si Si Si O O Si O Si O Hf O O O Hf Hf Hf O O O Hf Hf O O O Hf Hf O O Hf O O O O Hf O O Hf Hf Hf O O O O O O Hf O Hf O O O O O Hf O Hf Hf O Hf O Hf O O O O O O Hf O Hf O O O O O Hf Hf O O O O O Yb O O O Yb In O O In O Yb Yb O O Yb O O Yb O", "tags": "10101111011001011011101010001011110111000010000100101010010000010110110022222221112212211212111112211222112221112121212121212121221122121211121111111111111111111111", "positions_angstrom": [[9.321, 6.328, 16.666], [9.276, 6.598, 8.722], [9.138, 2.667, 10.09], [2.996, 5.014, 5.004], [6.904, 2.091, 11.238], [7.606, 8.086, 11.588], [0.631, 7.374, 13.305], [7.882, 9.992, 13.307], [1.563, 6.036, 6.736], [8.716, 6.19, 10.172], [1.022, 2.106, 12.564], [9.256, 2.443, 7.289], [2.486, 1.594, 8.729], [1.843, 8.449, 13.234], [8.118, 1.306, 7.178], [8.358, 0.061, 10.721], [2.94, 5.461, 11.235], [5.619, 5.34, 8.276], [2.677, 10.529, 11.086], [3.273, 0.576, 9.745], [8.735, 3.883, 15.426], [3.418, 9.474, 7.259], [10.317, 7.886, 14.615], [8.483, 7.932, 8.203], [3.242, 10.308, 14.928], [4.455, 5.193, 5.707], [5.246, 6.572, 5.345], [1.819, 4.564, 6.072], [7.932, 10.697, 14.779], [4.248, 5.209, 7.365], [5.489, 1.254, 11.452], [0.214, 3.173, 10.108], [8.07, 5.696, 12.718], [0.988, 2.011, 10.917], [0.328, 7.123, 8.668], [5.072, 6.715, 12.232], [7.473, 9.671, 11.781], [0.484, 4.506, 11.034], [0.644, 3.569, 8.576], [4.739, 2.2, 7.422], [10.146, 8.079, 6.294], [4.772, 8.794, 6.683], [8.634, 6.821, 11.662], [6.522, 4.073, 7.756], [7.016, 1.912, 6.144], [3.622, 9.763, 8.861], [6.17, 6.789, 7.803], [4.634, 1.435, 10.124], [5.922, 2.996, 6.665], [5.887, 7.631, 6.43], [7.978, 1.53, 10.091], [8.675, 8.676, 6.778], [2.162, 3.387, 12.8], [8.685, 10.321, 6.826], [6.9, 9.898, 15.782], [0.257, 4.085, 5.969], [2.465, 3.141, 6.593], [10.083, 7.421, 12.049], [2.119, 8.528, 7.112], [7.323, 1.287, 8.593], [10.026, 3.853, 7.422], [3.101, 0.407, 6.526], [5.366, 3.873, 5.405], [4.579, 5.473, 11.306], [0.922, 7.451, 7.174], [8.759, 4.843, 16.693], [5.004, 4.094, 12.034], [9.201, 5.213, 7.823], [1.706, 4.844, 12.074], [5.254, 5.424, 9.83], [3.167, 1.871, 7.274], [7.318, 8.254, 5.94], [10.213, 2.996, 22.209], [8.858, 9.999, 23.67], [3.608, 6.495, 23.68], [8.858, 6.495, 23.671], [10.226, 6.494, 22.202], [7.556, 4.743, 23.308], [10.226, 9.996, 22.201], [9.959, 6.513, 19.944], [1.933, 3.119, 16.394], [4.854, 8.422, 17.981], [2.311, 8.245, 23.309], [7.563, 8.246, 23.301], [2.452, 10.269, 19.571], [8.8, 1.259, 21.719], [6.408, 2.997, 23.737], [2.853, 4.862, 16.34], [8.578, 8.218, 19.541], [3.55, 4.738, 21.728], [10.166, 1.18, 18.333], [2.303, 1.247, 23.316], [7.537, 1.756, 14.597], [4.903, 9.961, 20.154], [4.356, 5.023, 17.692], [7.508, 3.016, 19.724], [6.3, 10.038, 17.781], [1.156, 2.996, 23.739], [6.079, 4.743, 21.924], [4.46, 3.337, 13.766], [0.57, 6.544, 18.079], [4.974, 6.496, 22.207], [0.83, 4.743, 21.926], [6.418, 6.501, 23.729], [1.479, 10.464, 16.832], [10.038, 3.073, 20.139], [3.562, 8.248, 21.725], [6.078, 1.25, 21.925], [4.961, 2.997, 22.216], [7.428, 6.372, 19.501], [3.906, 1.232, 19.669], [4.431, 6.481, 19.979], [6.419, 9.994, 23.731], [1.847, 7.952, 18.769], [6.088, 8.247, 21.913], [7.233, 4.587, 17.291], [7.556, 1.248, 23.308], [7.519, 10.127, 19.431], [4.973, 9.997, 22.209], [0.773, 9.888, 18.563], [3.599, 2.998, 23.697], [3.644, 8.415, 19.562], [8.8, 4.736, 21.72], [8.515, 4.652, 19.722], [1.166, 6.499, 23.733], [2.667, 2.594, 18.95], [3.607, 9.998, 23.681], [4.787, 3.046, 20.139], [0.83, 1.25, 21.926], [3.548, 1.259, 21.73], [3.598, 4.594, 19.552], [7.423, 8.27, 17.818], [2.305, 4.743, 23.316], [8.85, 2.997, 23.688], [9.375, 10.295, 15.366], [0.84, 8.246, 21.916], [7.244, 1.474, 17.502], [8.813, 8.248, 21.715], [8.585, 1.369, 19.576], [6.736, 2.837, 16.171], [9.947, 9.855, 20.138], [1.166, 9.993, 23.732], [1.792, 5.018, 18.769], [9.946, 8.406, 17.94], [1.494, 0.804, 13.348], [3.178, 1.228, 16.396], [1.606, 6.313, 16.416], [10.082, 2.624, 13.034], [5.903, 10.144, 11.609], [8.306, 3.531, 13.359], [6.144, 6.125, 13.856], [4.813, 2.532, 15.671], [1.178, 5.825, 13.246], [0.77, 2.968, 18.304], [6.327, 4.03, 14.285], [6.033, 6.569, 17.792], [0.973, 9.836, 14.872], [9.717, 4.373, 17.957], [3.769, 5.001, 14.612], [8.559, 8.169, 15.948], [4.678, 1.487, 12.832], [4.632, 0.73, 17.85], [3.385, 9.912, 12.899], [6.747, 6.91, 15.602]]}, "run_times": ["melt and quench of 2 cells with the learned potential PET-MAD, 64 runs (164 atoms): 4,088 to 6,541 s each on 4 vCPUs (AMD EPYC).", "r²SCAN relaxation in VASP, 127 runs (164 atoms): 902 to 9,894 s each on 16 vCPUs (AMD EPYC, Intel Xeon).", "HSE06 single point in VASP, 4 runs (164 atoms): 1,234 to 2,274 s each on 16 vCPUs (AMD EPYC).", "r²SCAN relaxation in VASP, with no result as it passed its time limit: 24,004 s on 16 vCPUs (AMD EPYC)."]}